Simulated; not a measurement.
{"formula": "Mg16AuZn12", "space_group": "Cm", "property": "orbital make-up of the electronic states", "method": {"name": "r²SCAN, with Löwdin's projections of the states", "program": "our DFT code", "known_error": "In our tests on 61 crystals, our DFT code and VASP agreed within 0.05 eV on a centre and 1 point on a share nine times in ten, but another choice of orbitals often changes a share by 10 to 60% of itself, and typically moves a centre by 0.1 eV, or by 0.3 for an early metal's d and 0.7 for a metal's p."}, "notes": ["Our DFT code projects the states on free atoms' orbitals, made orthogonal by Löwdin's method, and our own script averages over energy, so counts and shares are approximate.", "A shell's centre is the mean energy of the middle 80% of its filled states, over all its element's atoms, and its marks are the means around their 10% and 90% points. Its count includes its share of the bonds, so a formally empty shell has one too.", "In our tests against measurement (in arXiv:1505.05245 and arXiv:2007.11150), r²SCAN put the d states of Zn and Cd 1.6 to 3.2 eV too high.", "Energies are from the Fermi level, and states are counted down to −12 eV, or −17 for Zn 3d. A shell may have gaps between its marks, so its centre is a mean and needn't be a level. Weight in a distant band can pull a mark far out, and the centre too.", "Densities of states are of both spins, and are converged to about 5%, except beside narrow peaks and in dips. Those at the Fermi level are averaged over about 0.1 eV, so beside a steep edge they take in its tail.", "These states are calculated without spin–orbit coupling, which would split Au 5d."], "caution": "Some of these results are doubtful; see the notes after them.", "values": {"filled_shells": {"Au 5d": {"electrons_per_atom": 9.8, "centre_eV": -5.33, "lower_mark_eV": -6.0, "upper_mark_eV": -4.4}, "Zn 3d": {"electrons_per_atom": 10.0, "centre_eV": -7.68, "lower_mark_eV": -8.0, "upper_mark_eV": -7.3}}, "states_at_the_fermi_level_per_eV_per_atom": 0.31, "mean_states_per_eV_per_atom_in_ranges_from_the_fermi_level": {"−1.5 to 0 eV": 0.31, "−0.3 to 0 eV": 0.3, "0 to 0.3 eV": 0.31, "0 to 1.5 eV": 0.31}, "shares_at_the_fermi_level_percent": {"Zn 3d": 1, "the rest": 99}, "states_at_the_fermi_level_per_eV_per_atom_of_its_element": {"Au 5d": 0.04, "Zn 3d": 0.006}}, "structure": {"cell": {"a": 10.156, "b": 13.888, "c": 8.959, "beta": 124.48}, "sites": [["Mg", "2a", 0, 0, 0], ["Mg", "2a", 0.0553, 0, 0.6923], ["Mg", "2a", 0.3301, 0, 0.3456], ["Mg", "2a", 0.6072, 0, 0.3138], ["Mg", "4b", 0.0254, 0.2988, 0.3324], ["Mg", "4b", 0.0345, 0.3778, 0.9973], ["Mg", "4b", 0.2118, 0.189, 0.6912], ["Mg", "4b", 0.3231, 0.318, 0.0045], ["Mg", "4b", 0.3477, 0.3471, 0.4114], ["Mg", "4b", 0.4622, 0.1574, 0.6163], ["Au", "2a", 0.3288, 0, 0.6696], ["Zn", "2a", 0.6546, 0, 0.8313], ["Zn", "2a", 0.8117, 0, 0.1772], ["Zn", "4b", 0.0154, 0.1877, 0.8359], ["Zn", "4b", 0.0842, 0.0942, 0.3604], ["Zn", "4b", 0.1817, 0.19, 0.1955], ["Zn", "4b", 0.2498, 0.4032, 0.6514], ["Zn", "4b", 0.2841, 0.0938, 0.0317]], "relaxed_in": "r²SCAN", "starting_structure": "a calculated one from the Alexandria database"}, "ground_state": {"method": "r²SCAN", "program": "our DFT code", "energy_above_hull_meV_per_atom": 46, "magnetic_order": "none"}, "notes_on_the_results": {"notes": ["Within 1.5 eV of the Fermi level the density of states, per eV and atom and averaged over about 0.1 eV, is highest (0.34) at −1.10 eV. Within 1.5 eV of the Fermi level it is lowest (0.28) at the lower end of that range.", "The rest of the states lies in shells that aren't named, such as most elements' outer s, or in no orbital, as between the atoms. At the Fermi level it is so large that the named shells are a poor description. Most metals' empty p shells aren't projected on, so their neighbours' counts and shares take in part of that weight."]}, "run_times": {"this_property": ["Our DFT code, r²SCAN single point with density of states (29 atoms, 5×5×5 k-mesh, 9×9×9 k-mesh for the density of states): 9.3 min on 16 vCPUs (Intel Xeon)."]}}